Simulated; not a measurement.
{"formula": "Ni3S2", "space_group": "R32", "property": "relaxed structure and ground state", "method": {"name": "LDA", "program": "dft", "in_general": "The crystal is relaxed with density functional theory in a plane-wave PAW code, using LDA, the local density approximation, with spin. DFT starts from a learned potential's guess (PET-MAD or PET-OMat) where that lies near the starting structure, and from the starting structure too where the guess goes far. A few collinear magnetic orders are tried wherever a moment survives, and the relaxation keeps the starting symmetry unless such an order lowers it. All this is at 0 K, for perfectly ordered crystals, without zero-point energy, spin–orbit coupling, a Hubbard U or long-range dispersion forces.", "caveats": ["Its PAW files were made for PBE, and in tests two programs' LDA formation energies typically differed by 0.01 eV per atom, and by 0.02 in oxides."]}, "values": {"volume_Å3_per_atom": 12.46, "density_g_per_cm3": 6.4, "formation_energy_eV_per_atom": -0.52, "band_gap_eV": 0.0, "magnetic_order": "none"}, "structure": {"cell": {"a": 5.581, "c": 6.931}, "sites": [["Ni", "9d", 0.7445, 0, 0], ["S", "6c", 0, 0, 0.2473]], "relaxed_in": "LDA", "starting_structure": "a measured one from the Crystallography Open Database", "before_relaxation": {"space_group": "R32", "cell": {"a": 5.746, "c": 7.135}, "sites": [["Ni", "9d", 0.747, 0, 0], ["S", "6c", 0, 0, 0.245]]}}, "measured": ["Measured at an unlisted temperature: a = 5.746 Å and c = 7.135 Å (Fleet, American Mineralogist 62, 341, 1977; COD 9000564). The relaxed volume is 8.4% smaller. In the measured cell, the relaxed fractional coordinates put every atom within 0.02 Å of its measured place."], "notes_on_the_results": {"notes": ["Relaxed Ni₃S₂: space group R32, 5 atoms in the primitive cell, 12.46 Å³ per atom, 6.40 g/cm³", "Neighbours: Ni has 4 S (2 at 2.19 and 2 at 2.23 Å) and 4 Ni (2 at 2.43 and 2 at 2.47 Å) [NiS₄ tetrahedron, angles 100 to 127°]. S has 6 Ni (3 at 2.19 and 3 at 2.23 Å).", "Formation energy: −0.520 eV per atom, from ferromagnetic fcc Ni (space group Fm-3m) and orthorhombic S₈ (space group Fddd).", "Magnetism: no moments. No lower state came from starting with parallel spins.", "Band gap (LDA): none, so it is a metal. The density of states at the Fermi level, averaged over about 0.1 eV, is 0.36 per eV per atom."]}, "run_times": {"this_calculation": ["The learned potential PET-OMat, first guess at the structure, which DFT may not use (5 atoms): 16 s on 4 vCPUs (Intel Xeon).", "LDA single point, 5 runs (5 atoms): from 4 s (500 k-points, light settings) to 19 s (500 k-points, spin-polarised, light settings) on 4 vCPUs (Intel Xeon), summing to 51 s.", "LDA relaxation, 2 runs (5 atoms): 23 s (1,458 k-points, 4 steps) and 32 s (686 k-points, 5 steps) on 4 vCPUs.", "LDA single point with band energies (5 atoms, 686 k-points, bands at 371 k-points): 12 s on 4 vCPUs (AMD EPYC).", "Together these used 8.9 vCPU-minutes."]}}